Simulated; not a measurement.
{"property": "migration barrier of a dopant or an impurity", "host": "ZnSe", "host_structure": "zinc-blende", "guest": "Co", "defect": "interstitial Co", "charge": 1, "unpaired_electrons": 2, "choice_of_charge": "A rough first look in r²SCAN tried the charges +3, +2, +1 and 0, and set aside +3, for which it had no lowest form that held its carriers. This one was taken as the lowest of the rest over part of the gap. It needn't be the stable one at a given Fermi level.", "definition": "The highest point of the lowest path that was found on which the guest can travel without end in at least one direction, counted from the defect's lowest form (a form is a relaxed local minimum), at a fixed charge and spin. As for diffusion in equilibrium, the path needn't pass through that form, though a guest that starts there has to get out of it first. The guest may take a host atom's site while that atom stays beside it (within 3.3 Å for the lowest form, unless the path has a lower one, and about 4.7 Å on the way, or 0.3 Å more in the larger cell). It leaves out the energy to form the defect, and any trapping at others.", "method": "Plane-wave PAW DFT in our DFT code, on the host's r²SCAN lattice, with the supercell fixed and all atoms free. Forms were relaxed from many starts and joined by climbing-image elastic bands, in r²SCAN at 420 eV, in 64 sites with 2×2×2 k-points. The search then went on from its low forms and hops in 128 sites with one mean-value k-point. In all it took 60 relaxations and 23 bands in r²SCAN. r²SCAN's barrier is from single points on the deciding structures, at 520 eV with 2×2×2 k-points. HSE06's adds to each of those the change from r²SCAN to HSE06 in the 64-site cell, where both relaxed the forms and the bands. HSE06 had no search of its own. The number of unpaired electrons was held, and a path on which it changes could be lower. A charged cell has a uniform background, and no correction, which would nearly cancel in a barrier. There is no zero-point, thermal, spin–orbit or added dispersion term.", "known_errors": "Against measured barriers of interstitials, r²SCAN missed 13 in covalent semiconductors, mostly silicon, by 0.11 eV on average (at worst 0.75 too low); 5 of H, Li and He in TiO₂, SnO₂ and In₂O₃ by 0.42 eV on average (at worst 1.15 too low); and 10 loosely measured ones, most in nitrides, by 0.43 eV on average (at worst 1.15 too low). HSE06 did about as well. None was of a halogen or in HfO₂, ZrO₂ or Al₂O₃, and a measured barrier can include trapping or be along a harder direction. The search can miss a lower form or path. A second one, with other random starts and twice the effort, moved 3 of 97 barriers by over 0.1 eV. VASP, on the same structures, came within 0.02 eV of 18 r²SCAN barriers of closed-shell defects in hosts with a gap, on average, and 0.11 at worst.", "migration_barrier_eV": {"r2SCAN": 0.53, "HSE06": null}, "r2SCAN_barrier_is_for_travel": "in all three dimensions", "why_null": {"HSE06": "Its elastic band in the smaller cell didn't converge to a saddle."}, "directions": {"about": "These are r²SCAN's as relaxed, and those by extent count from form A. Directions and planes are in the conventional cell, and stand for their equivalents, which together may span more dimensions than one path does. All but the lowest had a lighter search, and so are upper bounds.", "r2SCAN_barriers_by_extent_of_travel_eV": {"in all three dimensions": 0.52}}, "path": {"about": "Structures and energies here are r²SCAN's as relaxed, before the final single points, and energies count from form A. A letter stands for all of a form's copies by symmetry, and a hop may be taken either way. Up to five of the lowest forms are listed, with those on the path. Other atoms than those named may lie well off their sites.", "forms": {"A": {"r2SCAN_energy_eV": 0.0, "is": "Co between the sites. Nearest to the guest are 4 Zn at 2.59 to 2.60 Å and 6 Se at 2.81 Å."}, "B": {"r2SCAN_energy_eV": 0.3, "is": "Co between the sites. Nearest to the guest are 1 Se at 2.32 Å, 3 Se at 2.56 to 2.62 Å and 3 Zn at 2.68 to 2.80 Å."}, "C": {"r2SCAN_energy_eV": 0.65, "is": "Co on a site of Zn, with a displaced Zn atom 2.4 Å from it. Nearest to the guest are 1 Zn at 2.38 Å and 4 Se at 2.44 to 2.45 Å."}}, "hops": [{"hop": 1, "between": ["A", "B"], "largest_moves": "Co by 2.4 Å", "r2SCAN_energies_along_it_eV": [0.0, 0.14, 0.52, 0.4, 0.31, 0.31], "is_the_highest": true, "its_moments_or_occupations_change_on_the_way": true}], "a_sequence_of_hops_that_repeats": [1, 1], "at_the_highest_saddle": "Nearest to the guest are 3 Se at 2.41 to 2.48 Å and 3 Zn at 2.42 to 2.60 Å."}, "r2SCAN_as_relaxed_by_sites_in_the_supercell_eV": {"64": 0.53, "128": 0.52, "64, for the larger cell's form and saddle": 0.53}, "structures": {"about": "The cells are the host's r²SCAN ones. The atoms are those within 4.5 Å of the guest, in Å from it, as r²SCAN relaxed them. The saddle needn't lie beside the lowest form.", "space_group": "F-43m (216)", "conventional_cell_ang": [[5.666, 0.0, 0.0], [0.0, 5.666, 0.0], [0.0, 0.0, 5.666]], "supercell_ang": [[0.0, 11.332, 11.332], [11.332, 0.0, 11.332], [11.332, 11.332, 0.0]], "lowest_form": ["Co 0.00 0.00 0.00", "Zn -1.50 -1.50 1.50", "Zn -1.50 1.50 -1.50", "Zn 1.50 -1.50 -1.50", "Zn 1.50 1.50 1.50", "Se -2.81 0.00 0.00", "Se 0.00 0.00 2.81", "Se 0.01 -2.81 0.00", "Se 0.00 2.81 0.00", "Se 0.00 0.00 -2.81", "Se 2.81 0.00 0.00"], "highest_saddle": ["Co 0.00 0.00 0.00", "Se 0.63 2.29 -0.44", "Zn -0.94 0.87 -2.06", "Se -2.33 -0.65 -0.44", "Se 0.59 -0.61 2.33", "Zn 2.20 0.91 1.02", "Zn -0.94 -2.21 0.99", "Zn 1.99 -2.02 -1.84", "Se 0.58 -0.61 -3.29", "Se 3.44 -0.59 -0.45", "Se 0.57 -3.47 -0.46", "Zn -0.85 3.68 0.98", "Zn -3.71 0.82 0.98", "Se -2.25 2.22 2.36", "Zn -0.85 0.82 3.79"]}, "warnings_in_any_run_including_those_set_aside": {"cutoff_below_recommended": "The cutoff of 420 eV is below the recommended 500 eV.", "changed_orbitals": "An atom's p, d or f electrons moved to other orbitals or atoms between two SCF runs.", "neb_electronic_states": "The barrier may be based on energies from two different electronic states.", "neb_end_point": "The last end point is at least 0.298 eV higher than another geometry on the same side of the energy maximum, so the barrier from this end point is underestimated."}, "run_times": ["a first look at one charge, with several r²SCAN relaxations side by side, in our DFT code (65 atoms): 2,265 s on 16 vCPUs (AMD EPYC).", "a stretch of the search, which is many r²SCAN relaxations and elastic bands, in our DFT code, 6 runs (65 to 129 atoms): 3,105 to 7,972 s each on 32 vCPUs (AMD EPYC).", "r²SCAN single point, in our DFT code, 4 runs (65 atoms): 57 to 129 s each on 16 vCPUs (AMD EPYC).", "r²SCAN single point, at the higher cutoff and on the finer mesh, in our DFT code, 2 runs (129 atoms): 613 to 660 s each on 16 vCPUs (AMD EPYC).", "relaxations in r²SCAN and then in HSE06, in our DFT code (65 atoms): 850 s on 16 vCPUs (AMD EPYC).", "elastic bands in r²SCAN and then in HSE06, with their ends' relaxations, in our DFT code, 2 runs (65 atoms): 2,663 to 5,111 s each on 32 vCPUs (AMD EPYC, Intel Xeon).", "HSE06 single point, in our DFT code (65 atoms): 911 s on 16 vCPUs (AMD EPYC).", "HSE06 single point, in our DFT code (65 atoms): 703 s on 32 vCPUs (AMD EPYC)."]}